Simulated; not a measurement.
{"formula": "Zr5Si3", "space_group": "P6_3/mcm", "property": "relaxed structure and ground state", "method": {"name": "PBE0", "program": "dft", "in_general": "The crystal is relaxed with density functional theory in a plane-wave PAW code, using PBE0, a hybrid functional with a quarter of exact exchange, with spin. DFT starts from a learned potential's guess (PET-MAD or PET-OMat) where that lies near the starting structure, and from the starting structure too where the guess goes far. A few collinear magnetic orders are tried wherever a moment survives, and the relaxation keeps the starting symmetry unless such an order lowers it. All this is at 0 K, for perfectly ordered crystals, without zero-point energy, spin–orbit coupling, a Hubbard U or long-range dispersion forces. Here r²SCAN relaxes each crystal first and searches its magnetic orders. PBE0 then relaxes it again on a coarser k-mesh, and its energy is corrected to the usual mesh by the change that r²SCAN shows between the two. In HSE06, where we tested it, that leaves an error of about 2 meV per atom in an insulator, and up to 20 in a metal. Where both functionals give a crystal no moments and a gap of over 0.15 eV, and r²SCAN shows that the coarser mesh displaces its structure, that is corrected in the same way."}, "notes": ["PBE0 began from r²SCAN's result, and ran on a coarser k-mesh. Its energy is corrected to the usual mesh by the change that r²SCAN shows between the two, which in a metal leaves it uncertain by 5 to 20 meV per atom."], "values": {"volume_Å3_per_atom": 19.07, "density_g_per_cm3": 5.88, "formation_energy_eV_per_atom": -0.932, "band_gap_eV": 0.0, "magnetic_order": "none"}, "structure": {"cell": {"a": 7.968, "c": 5.548}, "sites": [["Zr", "4d", "1/3", "2/3", 0], ["Zr", "6g", 0.2545, 0, 0.25], ["Si", "6g", 0.6107, 0, 0.25]], "relaxed_in": "PBE0", "starting_structure": "a measured one from the Crystallography Open Database", "before_relaxation": {"space_group": "P6_3/mcm", "cell": {"a": 7.886, "c": 5.558}, "sites": [["Zr", "4d", "1/3", "2/3", 0], ["Zr", "6g", 0.25, 0, 0.25], ["Si", "6g", 0.61, 0, 0.25]]}}, "measured": ["Measured at an unlisted temperature: a = 7.886 Å and c = 5.558 Å (Monatshefte für Chemie 84, 677, 1953; COD 1540890). The relaxed volume is 1.9% larger. In the measured cell, the relaxed fractional coordinates put every atom within 0.04 Å of its measured place."], "notes_on_the_results": {"notes": ["Relaxed Zr₅Si₃: space group P6_3/mcm, 16 atoms in the primitive cell, 19.07 Å³ per atom, 5.88 g/cm³", "Neighbours: Zr1 has 8 Zr (2 at 2.77 and 6 at 3.32 Å) and 6 Si at 2.83 Å. Zr2 has 5 Si (2 at 2.73, 1 at 2.84 and 2 at 2.97 Å) and 10 Zr (4 at 3.32, 4 at 3.44 and 2 at 3.51 Å). Si has 9 Zr at 2.73 to 2.97 Å. The shortest Si–Si distance is 3.29 Å.", "Formation energy: −0.932 eV per atom, from hcp Zr (space group P6_3/mmc) and Si (space group Fd-3m).", "Magnetism: no moments. No lower state with moments came from a search in r²SCAN.", "r²SCAN had relaxed the crystal to 19.29 Å³ per atom.", "Band gap (PBE0): none, so it is a metal."]}, "run_times": {"this_calculation": ["r²SCAN single point, 11 runs (16 atoms): from 6 s (175 k-points, light settings) to 53 s (175 k-points, spin-polarised, light settings) on 4 vCPUs, summing to 4.6 min.", "r²SCAN single point, 4 runs: from 6 s (16 atoms, 441 k-points) to 2.6 min (32 atoms, 100 k-points, spin-polarised, light settings) on 16 vCPUs (AMD EPYC), summing to 3.6 min.", "r²SCAN relaxation (16 atoms, 175 k-points, 4 steps): 31 s on 16 vCPUs (AMD EPYC).", "PBE0 relaxation (16 atoms, 80 k-points, 4 steps): 5.6 min on 16 vCPUs (Intel Xeon).", "Together these used 2.9 vCPU-hours."]}}